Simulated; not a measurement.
{"material": "TiNiGa on Si(001)", "family": "metallic compounds on silicon and germanium", "design": {"semiconductor": "Si", "face": "(001)", "contact": "TiNiGa"}, "name": "TiNiGa on Si(001)", "semiconductor": "Si", "semiconductor_face": "(001)", "contact": "TiNiGa", "contact_structure": "relaxed from COD 1522447", "contact_space_group": "P-62m", "spin": "collinear, started from parallel moments", "terminating_element": null, "segregated_element": null, "method": "Periodic cells of alternating semiconductor and contact, each with two interfaces and its own orientation of the contact, which takes the strain. The learned potential PET-MAD chose each cell's endings and arrangement. Our DFT code then relaxed all but the semiconductor's middle in r²SCAN (PAW, 480 eV). A barrier joins r²SCAN's Fermi level to the bulk's HSE06 band edges through the electrostatic potential in that middle, with spin–orbit coupling in the valence edge. It and the interface energy are means of the cell's two interfaces. The interface energy is against the bulk semiconductor and the strained contact, whose strain energy is r²SCAN's, at the chemical potentials given, which are in the middle of any range that is left free, and against the pure element for any added atoms. What any stress in that crystal adds to their difference is taken out. The comparison with measurements doesn't test that strain energy. The interface energy with no reservoir has each cell at the potentials that favour it least, of those that the two crystals allow. A relaxation has settled once its forces are under 0.12 eV/Å and the next step promises under 0.03 eV, or once they are under 0.35 eV/Å and two steps have gained under 0.03 eV.", "check_against_measurements": {"summary": "This method failed its comparison with measurements on such contacts. Against published barriers of 12 compound contacts on Si and Ge, half of them sputtered nitrides and most with one reading, it was 0.30 eV off (root mean square). The difference between two contacts was 0.36 eV off, which is worse than the 0.26 eV of predicting none, and had the right sign in only 7 of 18 pairs that differ by 0.2 eV or more. Three of the nitrides, including the worst miss, had an amorphous layer at the interface, which the calculation lacks, but it fails without them too. SiGe and interface energies are unchecked. So these values are this method's, and aren't known to be a real contact's.", "properties": {}}, "notes": ["every interface is clean and at 0 K; the search lets the outer 3 to 4 Å of each crystal mix, which for a reactive metal can take up most or all of the contact, as that may be only 11 Å thick", "the search is short and can miss the lowest arrangement, and the barriers have no image lowering or band bending", "the k-mesh is shifted to leave out the zone's centre, so states at a band's very edge aren't sampled; a negative barrier means that the Fermi level lies in the band, and its size is rough", "VASP supplied the band edges' small steps from the k-mesh to the true extrema, and the spin–orbit shift"], "caution": "Some of these results are doubtful; see the notes after them.", "electron_barrier_eV": 0.28, "hole_barrier_eV": 0.84, "hse06_band_gap_eV": 1.12, "interface_energy_J_per_m2": 0.77, "interface_energy_with_no_reservoir_J_per_m2": 1.36, "values_are": "means over the cells", "cells_without_a_result": 0, "barrier_standard_error_eV": 0.14, "barrier_standard_error_is": "from the 0.14 eV by which such a contact's cells usually scatter", "chemical_potentials_against_the_elements_eV": {"Si": 0.0, "Ti": -0.59, "Ni": -0.59, "Ga": -0.59}, "cells": [{"contact_face": "(10-10)", "contact_strains_percent": [6.5, -6.6], "area_angstrom2": 103.6, "formula": "Ga37Ni38Si126Ti44", "electron_barrier_eV": 0.28, "hole_barrier_eV": 0.84, "interface_energy_J_per_m2": 0.77, "k_mesh": [4, 2, 1], "largest_force_eV_per_angstrom": 0.107, "relaxation_settled": true, "thickest_mixed_layer_angstrom": 2.1, "contact_atoms": 119, "contact_atoms_over_3.6_angstrom_from_the_semiconductors": 76, "structure_from_the_learned_potential": {"lattice_angstrom": [[3.846, 7.693, 0.0], [-11.539, 3.846, 0.0], [1.801, -1.283, 39.603]], "species": ["Ga", "Ga", "Ga", "Ga", "Ga", "Ni", "Ni", "Ni", "Ni", "Ti", "Ni", "Ti", "Ti", "Ti", "Ti", "Ti", "Ti", "Ti", "Ga", "Si", "Si", "Ti", "Si", "Ni", "Ni", "Si", "Si", "Ga", "Ti", "Ni", "Si", "Si", "Ti", "Ti", "Si", "Si", "Si", "Si", "Si", "Si", "Si", "Si", "Si", "Si", "Si", "Si", "Si", "Si", "Si", "Si", "Si", "Si", "Si", "Si", "Si", "Si", "Si", "Si", "Si", "Si", "Si", "Si", "Si", "Si", "Si", "Si", "Si", "Si", "Si", "Si", "Si", "Si", "Si", "Si", "Si", "Si", "Si", "Si", "Si", "Si", "Si", "Si", "Si", "Si", "Si", "Si", "Si", "Si", "Si", "Si", "Si", "Si", "Si", "Si", "Si", "Si", "Si", "Si", "Si", "Si", "Si", "Si", "Si", "Si", "Si", "Si", "Si", "Si", "Si", "Si", "Si", "Si", "Si", "Si", "Si", "Si", "Si", "Si", "Si", "Si", "Si", "Si", "Si", "Si", "Si", "Si", "Si", "Si", "Si", "Si", "Si", "Si", "Si", "Si", "Si", "Si", "Si", "Si", "Si", "Si", "Si", "Si", "Si", "Si", "Si", "Si", "Ti", "Si", "Si", "Ti", "Si", "Si", "Si", "Si", "Si", "Ga", "Ni", "Ga", "Ga", "Ga", "Ga", "Ni", "Ni", "Ni", "Ti", "Ti", "Ni", "Ti", "Ti", "Ti", "Ti", "Ti", "Ti", "Ti", "Ti", "Ni", "Ni", "Ni", "Ni", "Ni", "Ga", "Ga", "Ga", "Ga", "Ga", "Ti", "Ti", "Ti", "Ti", "Ti", "Ni", "Ni", "Ni", "Ni", "Ni", "Ga", "Ga", "Ga", "Ga", "Ga", "Ga", "Ga", "Ga", "Ga", "Ga", "Ni", "Ni", "Ni", "Ni", "Ni", "Ti", "Ti", "Ti", "Ti", "Ti", "Ti", "Ti", "Ti", "Ti", "Ti", "Ni", "Ni", "Ni", "Ni", "Ni", "Ga", "Ga", "Ga", "Ga", "Ga", "Ti", "Ti", "Ti", "Ti", "Ti", "Ni", "Ni", "Ni", "Ni", "Ni", "Ga", "Ga", "Ga", "Ga", "Ga"], "cartesian_positions_angstrom": [[-2.646, 5.004, -14.912], [-5.796, 4.189, -14.8], [-8.799, 3.315, -14.758], [0.6, 5.644, -14.698], [-7.856, 10.259, -14.718], [-6.412, 6.443, -14.558], [-3.696, 7.112, -14.483], [-10.092, 5.469, -14.485], [-1.143, 0.963, -14.366], [-2.507, 9.162, -14.211], [0.169, 7.997, -14.161], [-3.542, 2.682, -14.086], [-8.81, 7.704, -14.108], [-0.522, 3.302, -14.108], [-5.599, 8.618, -13.949], [-8.006, 4.972, -12.944], [-1.146, 6.451, -12.809], [-4.745, 5.649, -12.758], [1.848, 6.859, -12.637], [-2.328, 4.284, -12.552], [-5.975, 3.355, -12.464], [-10.88, 3.849, -12.452], [-6.954, 7.104, -12.413], [-4.268, 10.142, -12.373], [-7.701, 9.221, -12.341], [1.239, 2.464, -12.377], [-0.712, 8.985, -12.165], [-3.486, 7.862, -12.029], [-1.793, 1.845, -11.771], [-4.034, 3.56, -11.428], [-0.314, 3.88, -11.34], [-8.836, 3.914, -10.794], [-9.121, 7.919, -10.766], [-5.739, 7.879, -10.438], [0.044, 5.986, -10.403], [-7.592, 5.866, -10.35], [-3.824, 5.607, -10.314], [-7.557, 10.072, -10.201], [0.147, 1.083, -10.196], [-3.833, 9.642, -10.129], [-3.853, 1.959, -9.961], [-1.876, 5.767, -8.953], [-9.592, 5.778, -8.915], [-1.794, 1.8, -8.907], [1.938, 5.883, -8.905], [-5.734, 5.755, -8.86], [-1.952, 9.587, -8.736], [-5.728, 9.721, -8.68], [-1.873, 3.815, -7.6], [1.887, 3.893, -7.56], [-1.956, 7.622, -7.473], [-5.816, 7.685, -7.464], [-5.745, 3.859, -7.456], [1.918, 7.692, -7.436], [-9.563, 3.957, -7.385], [0.007, 0.004, -6.098], [-0.016, 3.851, -6.156], [-7.644, 3.861, -6.077], [-7.749, 7.695, -6.144], [-0.028, 7.686, -6.112], [-3.783, 3.845, -6.156], [-3.867, 7.679, -6.121], [0.0, 1.923, -4.76], [0.0, 5.77, -4.76], [-7.693, 5.77, -4.76], [-7.693, 9.616, -4.76], [-3.846, 1.923, -4.76], [-3.846, 5.77, -4.76], [-3.846, 9.616, -4.76], [-5.77, 9.616, -3.4], [-9.616, 5.77, -3.4], [-5.77, 1.923, -3.4], [-5.77, 5.77, -3.4], [1.923, 5.77, -3.4], [-1.923, 1.923, -3.4], [-1.923, 5.77, -3.4], [-9.616, 3.846, -2.04], [-9.616, 7.693, -2.04], [-5.77, 3.846, -2.04], [-5.77, 7.693, -2.04], [1.923, 7.693, -2.04], [-1.923, 3.846, -2.04], [-1.923, 7.693, -2.04], [-3.846, 7.693, -0.68], [-7.693, 3.846, -0.68], [0.0, 7.693, -0.68], [-3.846, 3.846, -0.68], [-7.693, 7.693, -0.68], [0.0, 0.0, -0.68], [0.0, 3.846, -0.68], [-3.846, 9.616, 0.68], [-7.693, 5.77, 0.68], [-3.846, 1.923, 0.68], [-3.846, 5.77, 0.68], [-7.693, 9.616, 0.68], [0.0, 1.923, 0.68], [0.0, 5.77, 0.68], [-1.923, 5.77, 2.04], [-5.77, 1.923, 2.04], [1.923, 5.77, 2.04], [-1.923, 1.923, 2.04], [-5.77, 5.77, 2.04], [-5.77, 9.616, 2.04], [-9.616, 5.77, 2.04], [-1.923, 7.693, 3.4], [-5.77, 3.846, 3.4], [1.923, 7.693, 3.4], [-1.923, 3.846, 3.4], [-5.77, 7.693, 3.4], [-9.616, 3.846, 3.4], [-9.616, 7.693, 3.4], [0.0, 3.846, 4.76], [0.0, 7.693, 4.76], [-7.693, 7.693, 4.76], [0.0, 0.0, 4.76], [-3.846, 3.846, 4.76], [-3.846, 7.693, 4.76], [-7.693, 3.846, 4.76], [-0.031, 5.774, 6.09], [-3.872, 1.932, 6.113], [-7.671, 9.612, 6.134], [0.01, 1.913, 6.109], [-3.864, 5.781, 6.134], [-3.838, 9.607, 6.142], [-7.674, 5.766, 6.139], [1.893, 5.717, 7.408], [-1.936, 1.947, 7.424], [-1.937, 5.828, 7.47], [-9.607, 5.78, 7.476], [-1.924, 9.607, 7.524], [-5.742, 9.595, 7.542], [-5.764, 5.753, 7.554], [1.766, 7.657, 8.689], [-1.851, 3.889, 8.751], [-9.494, 3.871, 8.834], [1.891, 3.847, 8.831], [-1.952, 7.705, 8.917], [-5.821, 7.678, 8.957], [-5.656, 3.807, 8.936], [3.735, 7.712, 9.857], [-0.014, 3.885, 10.211], [-3.628, 3.72, 10.224], [-0.022, 7.569, 10.269], [-7.846, 7.885, 10.306], [-3.853, 7.701, 10.34], [-7.508, 4.036, 10.36], [-5.92, 6.194, 11.235], [-2.87, 1.688, 11.362], [-0.285, 1.835, 11.411], [-9.839, 3.821, 11.516], [-8.249, 9.92, 11.546], [-4.272, 9.677, 11.599], [-3.403, 5.573, 11.65], [-8.414, 6.06, 11.782], [0.08, 5.717, 11.806], [-6.294, 8.736, 12.837], [-7.334, 4.247, 12.704], [-2.395, 9.725, 13.047], [-9.316, 8.034, 13.143], [-0.85, 3.598, 13.114], [-3.887, 2.934, 13.179], [1.754, 6.514, 13.19], [-1.786, 5.808, 13.171], [-4.928, 5.109, 13.302], [-3.892, 7.496, 13.318], [-0.457, 7.942, 13.269], [-7.396, 11.005, 13.385], [-10.124, 5.654, 13.598], [-1.621, 1.236, 13.72], [-6.971, 6.483, 14.068], [-4.873, 10.481, 14.401], [0.299, 5.094, 14.847], [-7.974, 9.356, 15.089], [-2.617, 4.161, 15.063], [-5.832, 3.573, 15.09], [-5.517, 8.262, 15.232], [-2.919, 8.985, 15.323], [-3.847, 1.877, 15.375], [-9.27, 7.267, 15.448], [-0.286, 2.796, 15.388], [-1.905, 6.838, 15.413], [-4.765, 5.97, 15.569], [-11.171, 4.328, 15.59], [1.194, 7.404, 15.61], [-8.331, 5.035, 15.8], [-1.144, 8.766, 17.395], [-1.835, 1.727, 17.136], [-4.03, 7.844, 17.264], [-10.352, 6.334, 17.463], [-7.25, 7.142, 17.228], [-0.271, 6.383, 17.228], [3.106, 6.976, 17.249], [-2.982, 5.58, 17.221], [-9.648, 3.98, 17.49], [-6.239, 4.829, 17.194], [-7.429, 2.745, 17.218], [-4.073, 3.514, 17.3], [-6.268, 9.482, 17.227], [-0.99, 4.186, 17.308], [1.855, 5.01, 17.265], [-1.942, 6.745, 18.961], [1.172, 7.432, 18.847], [-4.958, 5.899, 18.87], [-11.407, 4.413, 19.019], [-8.076, 5.13, 18.833], [-3.086, 8.932, 19.233], [-3.398, 2.058, 19.205], [-5.733, 8.171, 19.252], [-0.76, 2.777, 19.278], [-8.967, 7.37, 19.24], [0.368, 4.95, 19.622], [-8.073, 9.555, 19.47], [-2.724, 4.336, 19.69], [-5.1, 10.473, 19.711], [-5.83, 3.411, 19.458], [-0.782, 8.15, 20.816], [-1.687, 1.216, 20.94], [-3.885, 7.233, 20.92], [-10.041, 5.703, 20.88], [-6.994, 6.588, 20.798], [-1.428, 5.907, 21.244], [1.403, 6.624, 21.23], [-5.038, 5.054, 21.208], [-7.337, 11.186, 21.261], [-7.659, 4.346, 21.197], [-0.758, 3.615, 21.633], [-9.2, 8.245, 21.55], [-3.988, 2.91, 21.489], [-6.221, 8.976, 21.551], [-3.045, 9.769, 21.553], [0.18, 5.623, 23.254], [-8.292, 10.159, 23.264], [-3.02, 4.864, 23.052], [-9.205, 3.278, 23.05], [-6.139, 4.053, 23.302], [1.098, 3.249, 23.179], [-7.41, 7.826, 23.233], [-2.232, 2.502, 23.135], [-4.35, 8.611, 23.144], [-1.201, 9.353, 23.161], [-2.225, 7.304, 23.166], [0.962, 8.002, 23.246], [-5.341, 6.522, 23.191], [-0.012, 1.171, 23.237], [-8.402, 5.728, 23.176]]}, "structure_relaxed_in_r2scan": {"lattice_angstrom": [[3.846, 7.693, 0.0], [-11.539, 3.846, 0.0], [1.791, -1.31, 39.567]], "species": ["Ga", "Ga", "Ga", "Ga", "Ga", "Ni", "Ni", "Ni", "Ni", "Ti", "Ni", "Ti", "Ti", "Ti", "Ti", "Ti", "Ti", "Ti", "Ga", "Si", "Si", "Ti", "Si", "Ni", "Ni", "Si", "Si", "Ga", "Ti", "Ni", "Si", "Si", "Ti", "Ti", "Si", "Si", "Si", "Si", "Si", "Si", "Si", "Si", "Si", "Si", "Si", "Si", "Si", "Si", "Si", "Si", "Si", "Si", "Si", "Si", "Si", "Si", "Si", "Si", "Si", "Si", "Si", "Si", "Si", "Si", "Si", "Si", "Si", "Si", "Si", "Si", "Si", "Si", "Si", "Si", "Si", "Si", "Si", "Si", "Si", "Si", "Si", "Si", "Si", "Si", "Si", "Si", "Si", "Si", "Si", "Si", "Si", "Si", "Si", "Si", "Si", "Si", "Si", "Si", "Si", "Si", "Si", "Si", "Si", "Si", "Si", "Si", "Si", "Si", "Si", "Si", "Si", "Si", "Si", "Si", "Si", "Si", "Si", "Si", "Si", "Si", "Si", "Si", "Si", "Si", "Si", "Si", "Si", "Si", "Si", "Si", "Si", "Si", "Si", "Si", "Si", "Si", "Si", "Si", "Si", "Si", "Si", "Si", "Si", "Si", "Si", "Si", "Ti", "Si", "Si", "Ti", "Si", "Si", "Si", "Si", "Si", "Ga", "Ni", "Ga", "Ga", "Ga", "Ga", "Ni", "Ni", "Ni", "Ti", "Ti", "Ni", "Ti", "Ti", "Ti", "Ti", "Ti", "Ti", "Ti", "Ti", "Ni", "Ni", "Ni", "Ni", "Ni", "Ga", "Ga", "Ga", "Ga", "Ga", "Ti", "Ti", "Ti", "Ti", "Ti", "Ni", "Ni", "Ni", "Ni", "Ni", "Ga", "Ga", "Ga", "Ga", "Ga", "Ga", "Ga", "Ga", "Ga", "Ga", "Ni", "Ni", "Ni", "Ni", "Ni", "Ti", "Ti", "Ti", "Ti", "Ti", "Ti", "Ti", "Ti", "Ti", "Ti", "Ni", "Ni", "Ni", "Ni", "Ni", "Ga", "Ga", "Ga", "Ga", "Ga", "Ti", "Ti", "Ti", "Ti", "Ti", "Ni", "Ni", "Ni", "Ni", "Ni", "Ga", "Ga", "Ga", "Ga", "Ga"], "cartesian_positions_angstrom": [[-2.625, 5.008, -14.884], [-5.786, 4.184, -14.795], [-8.777, 3.312, -14.758], [0.606, 5.657, -14.676], [-7.843, 10.281, -14.728], [-6.37, 6.452, -14.546], [-3.693, 7.107, -14.483], [-10.03, 5.448, -14.504], [-1.124, 0.994, -14.364], [-2.493, 9.147, -14.181], [0.159, 8.021, -14.138], [-3.51, 2.688, -14.089], [-8.808, 7.724, -14.089], [-0.479, 3.307, -14.104], [-5.6, 8.629, -13.985], [-8.004, 4.975, -12.935], [-1.175, 6.471, -12.839], [-4.712, 5.631, -12.768], [1.861, 6.863, -12.684], [-2.288, 4.271, -12.509], [-5.946, 3.352, -12.473], [-10.874, 3.83, -12.454], [-6.934, 7.104, -12.425], [-4.237, 10.145, -12.36], [-7.714, 9.214, -12.331], [1.255, 2.434, -12.4], [-0.696, 8.98, -12.138], [-3.5, 7.844, -12.012], [-1.786, 1.83, -11.787], [-4.012, 3.541, -11.422], [-0.281, 3.804, -11.284], [-8.819, 3.908, -10.795], [-9.141, 7.917, -10.776], [-5.778, 7.902, -10.434], [0.05, 5.982, -10.444], [-7.629, 5.884, -10.354], [-3.842, 5.591, -10.326], [-7.558, 10.035, -10.186], [0.129, 1.04, -10.171], [-3.839, 9.626, -10.132], [-3.83, 1.926, -9.964], [-1.886, 5.768, -8.975], [-9.626, 5.769, -8.912], [-1.779, 1.813, -8.888], [1.939, 5.904, -8.905], [-5.739, 5.739, -8.858], [-1.944, 9.586, -8.752], [-5.721, 9.744, -8.68], [-1.868, 3.828, -7.592], [1.887, 3.902, -7.564], [-1.962, 7.621, -7.484], [-5.816, 7.683, -7.474], [-5.753, 3.844, -7.448], [1.906, 7.704, -7.427], [-9.585, 3.964, -7.37], [-0.004, -0.0, -6.089], [-0.008, 3.858, -6.149], [-7.655, 3.859, -6.077], [-7.746, 7.697, -6.148], [-0.039, 7.685, -6.111], [-3.784, 3.844, -6.156], [-3.875, 7.677, -6.126], [0.0, 1.923, -4.76], [0.0, 5.77, -4.76], [-7.693, 5.77, -4.76], [-7.693, 9.616, -4.76], [-3.846, 1.923, -4.76], [-3.846, 5.77, -4.76], [-3.846, 9.616, -4.76], [-5.77, 9.616, -3.4], [-9.616, 5.77, -3.4], [-5.77, 1.923, -3.4], [-5.77, 5.77, -3.4], [1.923, 5.77, -3.4], [-1.923, 1.923, -3.4], [-1.923, 5.77, -3.4], [-9.616, 3.846, -2.04], [-9.616, 7.693, -2.04], [-5.77, 3.846, -2.04], [-5.77, 7.693, -2.04], [1.923, 7.693, -2.04], [-1.923, 3.846, -2.04], [-1.923, 7.693, -2.04], [-3.846, 7.693, -0.68], [-7.693, 3.846, -0.68], [0.0, 7.693, -0.68], [-3.846, 3.846, -0.68], [-7.693, 7.693, -0.68], [0.0, 0.0, -0.68], [0.0, 3.846, -0.68], [-3.846, 9.616, 0.68], [-7.693, 5.77, 0.68], [-3.846, 1.923, 0.68], [-3.846, 5.77, 0.68], [-7.693, 9.616, 0.68], [0.0, 1.923, 0.68], [0.0, 5.77, 0.68], [-1.923, 5.77, 2.04], [-5.77, 1.923, 2.04], [1.923, 5.77, 2.04], [-1.923, 1.923, 2.04], [-5.77, 5.77, 2.04], [-5.77, 9.616, 2.04], [-9.616, 5.77, 2.04], [-1.923, 7.693, 3.4], [-5.77, 3.846, 3.4], [1.923, 7.693, 3.4], [-1.923, 3.846, 3.4], [-5.77, 7.693, 3.4], [-9.616, 3.846, 3.4], [-9.616, 7.693, 3.4], [0.0, 3.846, 4.76], [0.0, 7.693, 4.76], [-7.693, 7.693, 4.76], [0.0, 0.0, 4.76], [-3.846, 3.846, 4.76], [-3.846, 7.693, 4.76], [-7.693, 3.846, 4.76], [-0.024, 5.776, 6.094], [-3.868, 1.93, 6.121], [-7.664, 9.615, 6.135], [0.01, 1.908, 6.115], [-3.856, 5.778, 6.12], [-3.837, 9.606, 6.138], [-7.669, 5.765, 6.13], [1.903, 5.721, 7.414], [-1.931, 1.928, 7.444], [-1.935, 5.826, 7.469], [-9.598, 5.777, 7.475], [-1.929, 9.614, 7.531], [-5.737, 9.594, 7.542], [-5.75, 5.743, 7.53], [1.756, 7.637, 8.731], [-1.829, 3.886, 8.747], [-9.475, 3.87, 8.831], [1.909, 3.852, 8.836], [-1.962, 7.707, 8.923], [-5.829, 7.652, 8.926], [-5.669, 3.821, 8.944], [3.761, 7.715, 9.852], [0.004, 3.888, 10.223], [-3.613, 3.722, 10.21], [-0.048, 7.569, 10.31], [-7.834, 7.875, 10.34], [-3.876, 7.696, 10.333], [-7.522, 4.157, 10.368], [-5.928, 6.309, 11.344], [-2.847, 1.696, 11.382], [-0.296, 1.842, 11.426], [-9.84, 3.801, 11.551], [-8.24, 9.912, 11.57], [-4.28, 9.666, 11.619], [-3.391, 5.56, 11.638], [-8.444, 6.047, 11.794], [0.059, 5.681, 11.852], [-6.305, 8.734, 12.882], [-7.301, 4.235, 12.674], [-2.389, 9.707, 13.055], [-9.282, 8.049, 13.142], [-0.918, 3.61, 13.122], [-3.888, 2.925, 13.201], [1.748, 6.537, 13.157], [-1.834, 5.821, 13.188], [-4.895, 5.109, 13.294], [-3.914, 7.49, 13.345], [-0.428, 7.927, 13.236], [-7.399, 11.035, 13.398], [-10.148, 5.673, 13.616], [-1.642, 1.267, 13.757], [-6.993, 6.449, 14.08], [-4.857, 10.491, 14.436], [0.299, 5.047, 14.869], [-7.958, 9.388, 15.079], [-2.626, 4.166, 15.079], [-5.82, 3.593, 15.092], [-5.521, 8.272, 15.255], [-2.89, 9.02, 15.338], [-3.886, 1.803, 15.381], [-9.242, 7.276, 15.449], [-0.292, 2.785, 15.389], [-1.909, 6.862, 15.402], [-4.755, 5.974, 15.566], [-11.177, 4.339, 15.608], [1.204, 7.355, 15.616], [-8.341, 5.04, 15.833], [-1.163, 8.763, 17.416], [-1.861, 1.716, 17.132], [-4.066, 7.859, 17.244], [-10.368, 6.339, 17.446], [-7.273, 7.16, 17.196], [-0.329, 6.364, 17.24], [3.14, 6.973, 17.265], [-2.964, 5.594, 17.213], [-9.671, 3.975, 17.49], [-6.226, 4.842, 17.195], [-7.427, 2.771, 17.23], [-4.065, 3.513, 17.296], [-6.271, 9.484, 17.245], [-1.004, 4.162, 17.304], [1.847, 5.033, 17.247], [-1.99, 6.754, 18.975], [1.169, 7.424, 18.824], [-4.927, 5.905, 18.866], [-11.408, 4.428, 19.021], [-8.091, 5.14, 18.819], [-3.093, 8.947, 19.224], [-3.399, 2.062, 19.206], [-5.763, 8.161, 19.25], [-0.749, 2.786, 19.272], [-8.979, 7.383, 19.223], [0.355, 4.969, 19.611], [-8.073, 9.56, 19.472], [-2.709, 4.329, 19.696], [-5.109, 10.466, 19.708], [-5.819, 3.43, 19.467], [-0.794, 8.163, 20.787], [-1.675, 1.204, 20.917], [-3.874, 7.245, 20.922], [-10.023, 5.703, 20.882], [-6.972, 6.584, 20.77], [-1.405, 5.911, 21.228], [1.347, 6.632, 21.221], [-5.038, 5.056, 21.2], [-7.331, 11.194, 21.255], [-7.656, 4.353, 21.172], [-0.748, 3.611, 21.631], [-9.206, 8.266, 21.532], [-3.992, 2.906, 21.487], [-6.24, 8.973, 21.542], [-3.057, 9.778, 21.544], [0.157, 5.624, 23.254], [-8.326, 10.175, 23.266], [-3.039, 4.864, 23.044], [-9.208, 3.281, 23.004], [-6.137, 4.05, 23.292], [1.13, 3.252, 23.176], [-7.427, 7.825, 23.22], [-2.222, 2.487, 23.129], [-4.356, 8.595, 23.121], [-1.226, 9.349, 23.147], [-2.215, 7.292, 23.144], [0.924, 8.014, 23.21], [-5.351, 6.516, 23.18], [0.001, 1.185, 23.21], [-8.38, 5.712, 23.155]]}}], "notes_on_the_results": {"notes": ["in its cell the two crystals have mixed, so the interface isn't abrupt: the barrier there is that of the mixed layer found, and not of the contact's own crystal and face, and the interface energy includes the heat of that reaction, as far as this thin cell and short search let it go", "the search could add or remove atoms at the chemical potentials given, as if from a reservoir, and the interface energy includes what that gained; had the two crystals been their only source, with pure elements left over, the same cells would give 1.36 J/m², or less if those elements reacted in turn", "the learned potential has no spin; in r²SCAN the moments were started parallel, and some may have turned over; no other start was tried, though another order may lie lower, and the real crystal may be antiferromagnetic or nonmagnetic"]}, "run_times": ["structure search with the learned potential PET-MAD (245 atoms): 1,940 s on 16 vCPUs (AMD EPYC).", "r²SCAN relaxation in our DFT code (245 atoms): 899 s on 60 vCPUs (Intel Xeon).", "r²SCAN single point in our DFT code (245 atoms): 3,950 s on 60 vCPUs (Intel Xeon).", "r²SCAN relaxation of the bulk contact, strained and unstrained, in our DFT code (9 atoms): 1,189 s on 4 vCPUs (Intel Xeon)."]}